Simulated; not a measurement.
{"formula": "C6H6BrNO2", "space_group": "P2_1/c", "property": "Bader charges", "method": {"name": "r²SCAN+rVV10, with Bader's analysis of the density", "program": "our DFT code", "known_error": "In our tests on over 100 crystals, our DFT code's and VASP's mean charges of an element differed by 0.01 e in the median, and by about 0.3 e at most, in perchlorates, where our DFT code's match a calculation with all the electrons."}, "notes": ["Sites are numbered by element in the order of the structure's list, and are given only where an element's atoms differ by 0.05 e or more.", "A Bader charge is not an oxidation state: in a salt it's usually smaller, and in an alloy it also counts how the atoms share the space.", "Our own script averages the atoms' charges, and gives any maximum of the density on a bond between two like atoms of a non-metal or metalloid to those atoms.", "The remaining notes are on the crystal's structure and ground state.", "In a crystal of molecules, the gap in r²SCAN+rVV10 was typically 35 to 45% narrower than by G₀W₀ in our tests."], "values": {"mean_charges_e": {"C": 0.46, "H": 0.29, "O": -1.22, "N": -1.35, "Br": -0.72}, "charges_of_unlike_sites_e": {"C1": 1.72, "C2": 0.02, "C3": 0.48, "C4": -0.01, "C5": 0.05, "C6": 0.51, "H1": 0.14, "H2": 0.16, "H3": 0.51, "H4": 0.61, "H5": 0.14, "H6": 0.19}, "mean_basin_volumes_Å3": {"C": 9.3, "H": 4.4, "O": 16.6, "N": 13.7, "Br": 40.7}}, "structure": {"cell": {"a": 6.978, "b": 7.263, "c": 14.785, "beta": 115.06}, "sites": [["C", "4e", 0.2129, 0.098, 0.0749], ["C", "4e", 0.2234, 0.0887, 0.5085], ["C", "4e", 0.2325, 0.5234, 0.9353], ["C", "4e", 0.2365, 0.2211, 0.9991], ["C", "4e", 0.2622, 0.1488, 0.9179], ["C", "4e", 0.2711, 0.233, 0.3467], ["H", "4e", 0.2081, 0.0303, 0.5726], ["H", "4e", 0.2196, 0.6719, 0.9351], ["H", "4e", 0.2618, 0.5389, 0.8043], ["H", "4e", 0.2699, 0.6467, 0.6275], ["H", "4e", 0.272, 0.0024, 0.9076], ["H", "4e", 0.2891, 0.2216, 0.7811], ["O", "4e", 0.1377, 0.1513, 0.1307], ["O", "4e", 0.274, 0.5727, 0.5705], ["N", "4e", 0.2559, 0.0516, 0.3576], ["Br", "4e", 0.2966, 0.681, 0.2451]], "relaxed_in": "r²SCAN+rVV10", "starting_structure": "a measured one from the Crystallography Open Database"}, "ground_state": {"method": "r²SCAN+rVV10", "program": "our DFT code", "energy_above_hull_meV_per_atom": 195, "magnetic_order": "none"}, "notes_on_the_results": {"notes": ["The remaining notes are on the crystal's structure and ground state.", "Its volume ends 6% smaller than in the measured structure from which it began. The calculation leaves out thermal and zero-point expansion."]}, "run_times": {"this_property": ["Our DFT code, r²SCAN+rVV10 single point with Bader charges (64 atoms, 75 k-points): 48 s on 16 vCPUs (Intel Xeon)."]}}